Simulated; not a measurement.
{"material": "amorphous Si₆₄Ge₃₆ oxide", "family": "silicate glasses and oxynitrides", "design": {"base": "Si", "second": "Ge", "second_percent": 36, "third": null, "third_percent": 0, "fourth": null, "fourth_percent": 0, "nitrogen": 0}, "nominal_atomic_percent": {"Ge": 12.0, "O": 66.67, "Si": 21.33}, "method": "One cell of this glass, which learned potentials quenched from the melt and DFT then relaxed. One cell's values scatter about the glass's. Springs kept the hot anions from pairing. So fast a quench leaves more disorder than a real glass has, and the composition may really crystallise or unmix. VASP then calculated the cells in r²SCAN+rVV10 at one k-point, without spin. A cell counts as relaxed if no force is over 0.15 eV/Å. A learned potential proposes how the ions follow a strain or a field, and directions in which it slides are pinned. That can leave one cell's modulus a fifth too high. The moduli are Voigt's averages, an upper bound. Neighbours are counted within 1.32 times the cation's usual distance to its three nearest anions, and their means are over the cations. The mean bond length averages each kind of bond's median. The formation energy is from the elements' crystals and molecules, whose runs had their own cutoff and k-meshes, with no correction. The electrons' responses are plain r²SCAN's. The spectrum is of independent electrons on a finer mesh, with the empty bands raised by HSE06's shift. Tauc's line is fitted where α is 30,000 to 200,000 per cm, and no gap is given where it ends well below the cells' lowest transitions. The index is at 633 nm, from ε∞ in a finite field, with that spectrum's dispersion.", "check_against_measurements": {"summary": "Against measurements on dense films and bulk glasses of oxides and oxynitrides, this method's mean error, and its root-mean-square error in a change, were: density 1% low and 5% (45 cases); Young's modulus 18% low and 21% (29 cases); index 1% high and 3% (34 cases); dielectric constant κ 3% low and 37% (76 cases); Tauc gap 13% low and 23% (31 cases, and 1 with no value). Over amorphous materials of all sorts, they were 1% high and 2% for 50 bond lengths, and 1% high and 13% for 53 coordination numbers. No formation energy or thermal conductivity was compared.", "properties": {"density": {"bar": "met", "least_change_taken_as_resolved": "12%"}, "Young's modulus": {"bar": "missed, with an error in a change of 21% (23% among films), against a bar of 11% and 64% for predicting no change", "least_change_taken_as_resolved": "26%"}, "refractive index": {"bar": "missed, with an error in a change of 4.1% among films, against a bar of 3.5% and 19% for predicting no change", "least_change_taken_as_resolved": "7%"}, "dielectric constant κ": {"bar": "missed, with an error in a change of 37% (45% among films), against a bar of 15% and 90% for predicting no change", "least_change_taken_as_resolved": "45%"}, "Tauc gap": {"bar": "missed, with an error in a change of 23%, against a bar of 9% and 39% for predicting no change", "least_change_taken_as_resolved": "26%"}, "mean bond length": {"bar": "missed, with an error in a change of 2.7% among films, against a bar of 2% and 22% for predicting no change", "least_change_taken_as_resolved": "4%"}, "mean coordination number": {"bar": "missed, with an error in a change of 13% (15% among films), against a bar of 10% and 69% for predicting no change", "least_change_taken_as_resolved": "17%"}}}, "atoms_in_the_cell": {"Ge": 12, "O": 66, "Si": 21}, "density_g_per_cm3": 2.672, "youngs_modulus_gpa": 56.679, "mean_coordination": 4.03, "mean_bond_length_angstrom": 1.666, "formation_energy_ev_per_atom": -2.499, "bulk_modulus_gpa": 34.186, "shear_modulus_gpa": 23.159, "failures": [], "structure_from_the_learned_potential": {"cubic_cell_side_angstrom": 11.623, "positions_angstrom": {"Ge": [[4.786, 1.564, 4.48], [3.743, 3.185, 9.002], [1.889, 5.308, 4.541], [2.585, 11.025, 3.86], [4.473, 4.1, 6.184], [6.54, 7.632, 9.962], [7.154, 0.179, 6.144], [3.604, 6.017, 10.517], [11.167, 7.17, 0.976], [3.308, 8.092, 4.738], [10.098, 8.722, 8.769], [9.852, 3.117, 10.716]], "O": [[9.515, 3.767, 0.736], [4.609, 2.33, 10.243], [4.554, 2.942, 7.473], [0.578, 8.388, 0.266], [0.275, 2.332, 3.791], [3.104, 5.075, 0.297], [6.196, 1.846, 0.651], [11.296, 9.849, 8.177], [1.746, 1.484, 10.931], [10.295, 0.544, 2.842], [2.403, 7.28, 10.295], [2.869, 4.721, 5.863], [3.178, 10.78, 2.244], [3.775, 4.928, 9.189], [9.586, 0.041, 9.002], [10.433, 7.801, 2.433], [3.049, 7.576, 1.158], [6.292, 8.424, 8.414], [9.836, 6.667, 11.622], [5.581, 0.674, 5.765], [10.191, 1.314, 11.351], [1.119, 0.965, 1.734], [2.867, 9.753, 5.024], [3.519, 2.117, 1.073], [5.59, 1.172, 3.024], [4.309, 8.172, 3.34], [9.144, 9.858, 3.604], [4.939, 3.261, 4.717], [2.124, 2.694, 8.686], [8.87, 8.785, 7.542], [0.273, 4.701, 4.862], [7.098, 7.561, 6.083], [8.86, 9.481, 1.123], [2.513, 4.918, 2.947], [0.656, 5.908, 1.373], [9.515, 9.262, 10.307], [8.014, 11.317, 11.012], [1.274, 3.458, 1.116], [4.474, 7.487, 5.871], [6.96, 10.163, 6.528], [1.89, 7.071, 4.665], [5.666, 6.773, 1.657], [0.864, 11.292, 3.919], [10.462, 7.05, 9.062], [7.806, 2.704, 2.559], [6.179, 6.123, 4.127], [7.794, 7.759, 2.872], [9.876, 4.101, 3.307], [2.721, 9.771, 11.429], [8.592, 0.451, 4.832], [4.975, 9.31, 1.11], [6.961, 8.908, 11.049], [3.175, 0.944, 4.461], [0.536, 0.67, 8.756], [7.76, 0.151, 2.289], [9.593, 4.663, 9.851], [8.436, 2.249, 9.949], [11.468, 3.063, 9.904], [5.13, 6.869, 10.609], [4.501, 0.004, 11.602], [8.129, 1.365, 6.983], [10.616, 0.376, 6.647], [7.783, 5.244, 2.151], [10.037, 2.755, 5.541], [5.671, 5.313, 6.528], [7.907, 6.593, 9.778]], "Si": [[8.963, 11.421, 3.287], [8.765, 3.949, 2.12], [7.318, 8.709, 7.193], [1.917, 4.91, 1.416], [2.157, 8.266, 11.57], [6.857, 1.502, 2.082], [5.856, 6.648, 5.623], [0.976, 1.986, 9.597], [0.231, 0.891, 3.059], [9.029, 0.786, 10.356], [10.933, 3.499, 4.354], [1.908, 2.016, 0.807], [9.465, 6.208, 10.09], [6.874, 6.442, 2.7], [4.523, 7.911, 1.779], [9.493, 1.348, 6.057], [4.698, 1.605, 0.059], [8.312, 9.749, 11.258], [10.943, 11.446, 8.175], [3.838, 10.424, 0.796], [9.059, 8.663, 2.487]]}}, "structure_relaxed_by_dft": {"cubic_cell_side_angstrom": 11.609, "positions_angstrom": {"Ge": [[4.767, 1.574, 4.471], [3.735, 3.184, 8.981], [1.894, 5.302, 4.534], [2.571, 11.021, 3.864], [4.49, 4.108, 6.177], [6.534, 7.615, 9.945], [7.133, 0.195, 6.149], [3.584, 6.017, 10.495], [11.147, 7.159, 0.986], [3.313, 8.089, 4.734], [10.097, 8.696, 8.761], [9.839, 3.092, 10.706]], "O": [[9.497, 3.73, 0.74], [4.606, 2.356, 10.237], [4.56, 2.935, 7.46], [0.564, 8.385, 0.277], [0.282, 2.337, 3.778], [3.1, 5.078, 0.296], [6.196, 1.866, 0.655], [11.297, 9.82, 8.161], [1.756, 1.474, 10.909], [10.272, 0.559, 2.842], [2.387, 7.289, 10.282], [2.883, 4.726, 5.855], [3.178, 10.776, 2.249], [3.723, 4.93, 9.157], [9.578, 0.025, 8.983], [10.416, 7.784, 2.448], [3.04, 7.579, 1.162], [6.286, 8.423, 8.407], [9.817, 6.65, 0.007], [5.558, 0.673, 5.757], [10.183, 1.285, 11.337], [1.12, 0.961, 1.729], [2.858, 9.747, 5.026], [3.512, 2.132, 1.079], [5.574, 1.163, 3.019], [4.326, 8.178, 3.34], [9.127, 9.848, 3.614], [4.952, 3.272, 4.703], [2.121, 2.678, 8.657], [8.864, 8.774, 7.544], [0.277, 4.702, 4.86], [7.101, 7.565, 6.066], [8.87, 9.475, 1.132], [2.518, 4.888, 2.94], [0.656, 5.905, 1.391], [9.519, 9.236, 10.302], [7.996, 11.283, 10.985], [1.255, 3.457, 1.083], [4.474, 7.472, 5.868], [6.95, 10.162, 6.529], [1.895, 7.067, 4.625], [5.653, 6.76, 1.644], [0.846, 11.277, 3.916], [10.466, 7.023, 9.059], [7.797, 2.695, 2.584], [6.163, 6.111, 4.118], [7.773, 7.752, 2.863], [9.871, 4.104, 3.298], [2.71, 9.777, 11.418], [8.57, 0.457, 4.827], [4.97, 9.307, 1.098], [6.967, 8.863, 11.06], [3.151, 0.963, 4.458], [0.544, 0.652, 8.729], [7.743, 0.144, 2.281], [9.575, 4.642, 9.854], [8.419, 2.229, 9.94], [11.448, 3.032, 9.881], [5.119, 6.853, 10.586], [4.497, 0.023, 11.593], [8.12, 1.383, 6.982], [10.596, 0.364, 6.625], [7.772, 5.234, 2.139], [10.027, 2.751, 5.525], [5.697, 5.311, 6.534], [7.905, 6.583, 9.75]], "Si": [[8.946, 11.41, 3.285], [8.752, 3.939, 2.126], [7.312, 8.708, 7.183], [1.914, 4.898, 1.414], [2.145, 8.273, 11.562], [6.846, 1.501, 2.086], [5.861, 6.642, 5.617], [0.981, 1.964, 9.572], [0.227, 0.894, 3.052], [9.018, 0.765, 10.339], [10.924, 3.503, 4.348], [1.903, 2.014, 0.801], [9.456, 6.189, 10.08], [6.859, 6.43, 2.69], [4.521, 7.91, 1.776], [9.475, 1.352, 6.049], [4.696, 1.625, 0.066], [8.313, 9.72, 11.253], [10.934, 11.414, 8.148], [3.833, 10.427, 0.799], [9.045, 8.652, 2.5]]}}, "run_times": ["melt and quench on the learned potential PET-MAD-S 1.6 (with VASP's single points, to correct its pressure), 4 runs (99 atoms): 6,201 to 7,591 s each on 4 vCPUs (AMD EPYC).", "r²SCAN+rVV10 relaxation in VASP, 6 runs (99 to 102 atoms): 519 to 1,653 s each on 16 vCPUs (AMD EPYC, Intel Xeon).", "r²SCAN response to a field in VASP, 4 runs (99 to 102 atoms): 1,410 to 2,679 s each on 16 vCPUs (AMD EPYC).", "r²SCAN+rVV10 force constants in VASP, 4 runs (99 to 102 atoms): 1,139 to 3,195 s each on 16 vCPUs (AMD EPYC, Intel Xeon).", "r²SCAN+rVV10 elastic constants in VASP, 6 runs (99 to 102 atoms): 1,441 to 4,283 s each on 16 vCPUs (AMD EPYC, Intel Xeon).", "HSE06 levels in VASP, 4 runs (99 to 102 atoms): 247 to 324 s each on 16 vCPUs (AMD EPYC).", "r²SCAN optical spectrum in VASP, 4 runs (99 to 102 atoms): 504 to 1,074 s each on 16 vCPUs (AMD EPYC).", "melt and quench on the learned potential PET-MAD-S 1.6, 2 runs (102 atoms): 4,844 to 5,424 s each on 4 vCPUs (Intel Xeon)."]}